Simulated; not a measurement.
{"material": "amorphous SiO₂/largely crystalline HfO₂ with an oxide layer of Sm", "family": "dipole layers between amorphous silica and largely crystalline hafnia", "design": {"dopant": "Sm", "codopant": null, "share": 50}, "added_cations_1e14_per_cm2": {"Sm": 7.26}, "method": "Learned potentials made this structure. NEP89 quenched the two films, and PET-MAD relaxed them, and then, with every mass set to 25 u, melted the middle of the stack at 5000 K, held it at 3200 K for 4.5 ps, cooled it to 1400 K in 9 ps and then to 100 K, and relaxed it. r²SCAN in our DFT code at 500 eV (PAW, Γ point, dipole correction) then relaxed it for up to 12 steps, towards 0.12 eV/Å. Atoms tagged 0 stayed where the potentials put them, and those tagged 2 moved as one body. The undoped stacks' and crystalline oxides' values were calculated beforehand in our DFT code, with the same PAW files. A threshold shift is the vacuum step of a blank, which is the same stack with a layer of HfO₂, less this stack's. The learned potential is poor for open 4f shells, so it melted Y in place of Sm, and only the DFT relaxation tells the two apart. There Sm is trivalent, with its 4f electrons held in the core, so their levels are left out of the gap.", "check_against_measurements": "This method missed its check: for six elements, differences between mean shifts were 0.32 V off, where 0.25 was allowed and predicting no change gives 0.44. That supports a large change's direction, and not its size. The other quantities are unchecked. No measured shift was compared for Sm.", "limits": "There is no silicon channel, gate metal or fixed charge, and the layer was put at the interface by hand. The potentials have no explicit long-range electrostatics. PET-MAD's energies favour large dipoles more than r²SCAN's do, so it probably exaggerates differences between layers. The slab's free faces can set its gap. The melt's height is fixed by an assumed volume for each oxide, which the added thickness mostly repeats.", "note": "This is one small glass. Its step scatters from glass to glass by 0.6 to 1.2 V, depending on the layer, so only the mean of many is a prediction. A state's shares are as our DFT code divides it among the atoms, and another division would give other shares.", "caution": "Some of these results are doubtful; see the notes after them.", "zero_of_the_shifts": "The blank only adds HfO₂ to HfO₂, which should shift nothing, yet its vacuum step lies 0.26 ± 0.05 V from that of the stack with no layer, for an unknown cause. So the zero of these shifts is unsure by about that much, and those from the blank were mostly more negative than the measured ones.", "threshold_shift_of_all_cells_V": {"mean": -0.612, "standard_error": 0.08, "cells": 127, "mean_from_the_stack_with_no_layer": -0.344}, "r2SCAN": {"vacuum_step_hafnia_less_silica_eV": 0.175, "slab_gap_eV": 3.646, "highest_filled_state_shares": {"O": 0.95, "Si": 0.0, "Hf": 0.05, "Sm": 0.0}, "lowest_empty_state_shares": {"O": 0.65, "Si": 0.24, "Hf": 0.02, "Sm": 0.08}, "threshold_shift_V": -1.783, "largest_force_left_eV_per_angstrom": 0.113, "dopants": {"Sm": {"effective_coordination_number": 5.27, "oxygen_bond_angstrom": 2.305, "share_of_its_oxygens_on_Si": 0.5, "share_of_its_oxygens_on_Hf": 0.56}}, "Si_O_Si_bridges": 41, "oxygens_on_one_Si": 14, "O_O_bonds": 0}, "structure_from_the_learned_potentials": {"cell_angstrom": [10.5, 10.5, 29.0], "elements": "O O O Si O Si O Si O O O Si Si O Si O Si O O Si O O O Si Si O O O Si Si O Si O Si O Si O Si O Si O O Si O Si O O O O Si O O O O O O O O O O Si O Si O Si O O O O O Si O Hf Hf O Hf O O O O O O Hf O Hf Hf O Hf O Hf O O O O O Hf Hf Hf O O Hf O Hf O O O O Hf Hf O O O Hf O O O Hf O O Hf O O O Hf O O O O O O Hf O Hf O O O Hf O O Hf O O Hf O O O O Sm O Sm O O Sm O Sm Sm O O Sm O O Sm Sm O", "tags": "11101001101000111110100100000011100101010110010010110101001111001000111022211212212212111122111211121212112121212212112221222121211121221212122111111111111111111111", "positions_angstrom": [[2.319, 5.552, 9.586], [3.383, 1.764, 11.62], [4.498, 0.302, 9.637], [3.048, 6.274, 8.317], [5.925, 5.823, 9.674], [3.704, 4.766, 5.852], [3.866, 1.414, 7.363], [3.261, 0.462, 10.633], [0.096, 5.212, 11.102], [5.513, 8.206, 5.238], [8.043, 6.402, 11.226], [8.765, 9.824, 6.17], [5.03, 0.634, 8.179], [2.208, 0.648, 5.414], [2.035, 8.352, 11.407], [8.04, 9.526, 11.205], [5.672, 7.256, 8.932], [6.447, 8.025, 12.809], [8.575, 1.397, 9.733], [8.962, 6.721, 6.361], [6.524, 7.502, 15.676], [8.94, 5.704, 7.641], [10.147, 10.12, 5.326], [2.435, 5.881, 13.114], [7.987, 1.631, 8.157], [7.657, 6.452, 5.391], [0.04, 3.918, 8.798], [5.44, 9.821, 7.288], [5.764, 9.775, 5.681], [8.961, 4.293, 8.438], [2.933, 9.708, 11.633], [6.46, 9.067, 11.529], [0.908, 6.09, 13.641], [3.611, 1.467, 5.762], [2.461, 5.691, 5.249], [7.116, 8.296, 14.337], [8.666, 0.412, 7.36], [6.99, 3.622, 13.145], [1.766, 6.825, 7.496], [1.084, 9.715, 9.046], [6.324, 6.992, 7.435], [8.119, 4.234, 9.819], [2.344, 2.971, 12.009], [6.371, 1.542, 8.23], [6.106, 6.777, 5.829], [10.047, 0.702, 11.712], [8.414, 3.063, 7.508], [5.112, 5.533, 5.426], [10.037, 9.718, 9.506], [1.471, 6.856, 5.887], [6.055, 8.385, 10.041], [1.706, 8.376, 9.796], [4.819, 0.511, 5.086], [1.22, 2.37, 12.999], [8.879, 8.308, 6.766], [2.931, 4.396, 12.52], [3.632, 4.993, 7.473], [3.628, 3.132, 5.44], [2.759, 7.011, 11.961], [7.076, 4.814, 14.236], [9.13, 0.017, 10.575], [5.606, 10.332, 11.985], [1.202, 9.896, 5.832], [1.726, 8.403, 5.352], [7.09, 5.28, 10.673], [1.096, 9.805, 7.436], [4.09, 7.516, 8.516], [7.354, 10.024, 5.353], [5.804, 2.662, 13.722], [1.581, 3.227, 10.584], [1.042, 4.646, 9.939], [10.402, 6.494, 5.62], [4.101, 9.44, 23.48], [9.358, 9.435, 23.492], [5.248, 0.687, 23.914], [2.985, 9.624, 19.793], [1.757, 4.214, 20.299], [0.322, 2.435, 22.096], [3.234, 5.951, 14.521], [5.573, 5.939, 22.095], [5.244, 4.189, 23.91], [0.693, 8.643, 12.272], [4.097, 5.936, 23.48], [8.104, 2.435, 21.91], [5.667, 0.488, 18.39], [1.439, 0.687, 22.378], [6.859, 4.235, 20.26], [2.765, 9.918, 16.181], [9.327, 2.091, 18.008], [1.33, 6.114, 15.826], [0.324, 9.436, 22.097], [8.099, 5.938, 21.909], [1.576, 0.721, 20.269], [9.593, 7.526, 19.755], [10.072, 6.668, 16.526], [1.434, 7.685, 22.374], [5.771, 4.364, 18.521], [2.717, 2.478, 19.767], [6.98, 9.872, 14.568], [2.808, 0.691, 23.853], [0.125, 0.776, 18.621], [0.001, 7.681, 23.908], [2.872, 5.783, 19.573], [5.243, 7.687, 23.911], [3.148, 10.235, 14.231], [6.864, 0.583, 20.217], [8.062, 0.687, 23.871], [8.485, 5.87, 19.897], [4.098, 2.436, 23.482], [4.083, 0.948, 19.613], [2.847, 5.933, 21.891], [1.85, 9.856, 18.117], [1.435, 4.185, 22.375], [2.853, 9.448, 21.893], [7.063, 9.557, 18.143], [5.579, 9.44, 22.101], [8.236, 2.449, 19.67], [7.508, 5.89, 18.133], [2.804, 4.188, 23.849], [9.356, 2.432, 23.492], [0.319, 5.934, 22.092], [7.023, 7.724, 20.212], [8.058, 7.687, 23.866], [6.689, 4.187, 22.392], [0.001, 4.184, 23.91], [4.765, 6.156, 19.113], [2.851, 2.434, 21.892], [6.492, 2.41, 18.319], [2.805, 7.689, 23.843], [9.396, 0.731, 20.185], [8.298, 9.398, 19.766], [9.696, 9.59, 18.202], [9.353, 5.933, 23.491], [3.901, 3.818, 18.927], [8.058, 4.186, 23.866], [8.108, 9.444, 21.91], [1.633, 2.601, 16.096], [0.005, 0.684, 23.913], [2.051, 7.713, 20.04], [6.693, 0.688, 22.395], [4.61, 0.192, 16.583], [5.578, 2.437, 22.102], [6.688, 7.688, 22.392], [3.415, 2.872, 15.504], [1.149, 0.67, 15.606], [8.408, 2.948, 12.885], [1.918, 0.481, 9.674], [4.796, 4.39, 14.877], [8.583, 7.536, 14.21], [0.551, 7.905, 18.161], [1.977, 8.117, 16.052], [9.368, 4.137, 19.818], [6.0, 7.641, 18.047], [1.989, 6.003, 17.804], [9.684, 6.959, 12.431], [8.019, 5.89, 15.91], [1.681, 2.196, 18.042], [6.405, 4.29, 11.751], [9.763, 2.865, 11.38], [4.529, 9.072, 18.767], [0.692, 4.221, 15.712], [1.176, 0.16, 13.382], [5.27, 0.522, 14.054], [5.773, 4.895, 16.63]]}, "structure_after_r2SCAN": {"cell_angstrom": [10.5, 10.5, 29.0], "elements": "O O O Si O Si O Si O O O Si Si O Si O Si O O Si O O O Si Si O O O Si Si O Si O Si O Si O Si O Si O O Si O Si O O O O Si O O O O O O O O O O Si O Si O Si O O O O O Si O Hf Hf O Hf O O O O O O Hf O Hf Hf O Hf O Hf O O O O O Hf Hf Hf O O Hf O Hf O O O O Hf Hf O O O Hf O O O Hf O O Hf O O O Hf O O O O O O Hf O Hf O O O Hf O O Hf O O Hf O O O O Sm O Sm O O Sm O Sm Sm O O Sm O O Sm Sm O", "tags": "11101001101000111110100100000011100101010110010010110101001111001000111022211212212212111122111211121212112121212212112221222121211121221212122111111111111111111111", "positions_angstrom": [[2.326, 5.56, 9.577], [3.362, 1.767, 11.661], [4.477, 0.327, 9.624], [3.048, 6.274, 8.317], [5.822, 5.766, 9.614], [3.704, 4.766, 5.852], [3.866, 1.414, 7.363], [3.27, 0.465, 10.663], [0.081, 5.236, 11.041], [5.513, 8.206, 5.238], [7.906, 6.376, 11.121], [8.765, 9.824, 6.17], [5.03, 0.634, 8.179], [2.208, 0.648, 5.414], [2.063, 8.38, 11.38], [8.06, 9.436, 11.147], [5.657, 7.234, 8.92], [6.392, 8.038, 12.739], [8.539, 1.372, 9.72], [8.962, 6.721, 6.361], [6.396, 7.546, 15.539], [8.94, 5.704, 7.641], [10.147, 10.12, 5.326], [2.334, 5.931, 13.092], [7.987, 1.631, 8.157], [7.657, 6.452, 5.391], [0.04, 3.918, 8.798], [5.44, 9.821, 7.288], [5.764, 9.775, 5.681], [8.961, 4.293, 8.438], [3.039, 9.663, 11.605], [6.449, 9.073, 11.466], [0.805, 6.139, 13.567], [3.611, 1.467, 5.762], [2.461, 5.691, 5.249], [7.066, 8.328, 14.258], [8.666, 0.412, 7.36], [6.901, 3.643, 13.106], [1.766, 6.825, 7.496], [1.095, 9.731, 9.052], [6.324, 6.992, 7.435], [8.071, 4.208, 9.776], [2.323, 2.99, 12.016], [6.371, 1.542, 8.23], [6.106, 6.777, 5.829], [9.955, 0.683, 11.709], [8.414, 3.063, 7.508], [5.112, 5.533, 5.426], [10.04, 9.72, 9.484], [1.471, 6.856, 5.887], [6.052, 8.374, 9.992], [1.724, 8.389, 9.768], [4.819, 0.511, 5.086], [1.136, 2.428, 12.949], [8.879, 8.308, 6.766], [2.878, 4.422, 12.576], [3.632, 4.993, 7.473], [3.628, 3.132, 5.44], [2.732, 7.006, 11.915], [6.951, 4.905, 14.102], [9.107, -0.005, 10.543], [5.651, 10.378, 11.881], [1.202, 9.896, 5.832], [1.726, 8.403, 5.352], [6.993, 5.218, 10.599], [1.096, 9.805, 7.436], [4.09, 7.516, 8.516], [7.354, 10.024, 5.353], [5.712, 2.707, 13.688], [1.639, 3.258, 10.558], [1.054, 4.649, 9.922], [10.402, 6.494, 5.62], [3.915, 9.688, 23.45], [9.172, 9.683, 23.462], [5.061, 0.934, 23.884], [2.813, 9.88, 19.774], [1.578, 4.46, 20.261], [0.135, 2.682, 22.065], [3.106, 6.113, 14.501], [5.387, 6.186, 22.065], [5.058, 4.437, 23.879], [0.717, 8.7, 12.209], [3.911, 6.184, 23.449], [7.917, 2.683, 21.879], [5.516, 0.734, 18.406], [1.252, 0.934, 22.347], [6.687, 4.474, 20.234], [2.679, 10.098, 16.219], [9.159, 2.344, 17.972], [1.252, 6.274, 15.811], [0.138, 9.684, 22.066], [7.913, 6.186, 21.878], [1.391, 0.961, 20.232], [9.394, 7.778, 19.758], [9.994, 6.85, 16.446], [1.247, 7.933, 22.343], [5.607, 4.588, 18.513], [2.528, 2.725, 19.751], [7.02, 9.906, 14.469], [2.621, 0.939, 23.822], [-0.06, 1.011, 18.586], [-0.186, 7.929, 23.877], [2.733, 6.005, 19.563], [5.057, 7.935, 23.88], [3.008, 10.338, 14.247], [6.674, 0.808, 20.191], [7.876, 0.935, 23.84], [8.282, 6.122, 19.885], [3.912, 2.684, 23.452], [3.896, 1.196, 19.571], [2.66, 6.181, 21.86], [1.689, 10.099, 18.086], [1.249, 4.432, 22.344], [2.666, 9.695, 21.862], [6.912, 9.822, 18.108], [5.392, 9.687, 22.07], [8.08, 2.704, 19.645], [7.346, 6.098, 18.106], [2.618, 4.436, 23.818], [9.169, 2.68, 23.461], [0.132, 6.182, 22.061], [6.835, 7.972, 20.169], [7.872, 7.935, 23.835], [6.503, 4.435, 22.361], [-0.186, 4.431, 23.879], [4.61, 6.374, 19.059], [2.665, 2.682, 21.861], [6.335, 2.635, 18.308], [2.618, 7.936, 23.812], [9.217, 0.987, 20.152], [8.116, 9.626, 19.745], [9.501, 9.842, 18.169], [9.167, 6.181, 23.46], [3.747, 4.04, 18.936], [7.871, 4.434, 23.835], [7.921, 9.692, 21.879], [1.457, 2.767, 16.082], [-0.181, 0.932, 23.882], [1.908, 7.935, 19.993], [6.507, 0.936, 22.364], [4.567, 0.315, 16.515], [5.392, 2.685, 22.071], [6.502, 7.936, 22.362], [3.248, 2.928, 15.494], [1.001, 0.824, 15.679], [8.338, 2.974, 12.959], [1.905, 0.49, 9.72], [4.67, 4.488, 14.818], [8.528, 7.578, 14.162], [0.39, 8.116, 18.125], [1.883, 8.313, 16.0], [9.19, 4.399, 19.784], [5.82, 7.88, 17.881], [1.905, 6.162, 17.748], [9.593, 7.061, 12.303], [7.97, 5.888, 15.884], [1.508, 2.435, 18.02], [6.342, 4.192, 11.65], [9.718, 2.901, 11.396], [4.328, 9.326, 18.718], [0.548, 4.4, 15.655], [0.964, 0.175, 13.488], [5.2, 0.554, 14.039], [5.706, 4.98, 16.592]]}, "notes_on_the_results": {"known_limit": "Where our DFT code holds a lanthanide's 4f shell in the core, it uses pslibrary's PAW files with an added f projector. That projector was set by agreement with VASP, so a repeat in VASP isn't wholly independent. "}, "run_times": ["melt and quench of 2 cells with the learned potential PET-MAD, 64 runs (164 atoms): 2,172 to 5,386 s each on 4 vCPUs (AMD EPYC, Intel Xeon).", "r²SCAN relaxation in our DFT code, 128 runs (164 atoms): 154 to 1,190 s each on 16 vCPUs (AMD EPYC, Intel Xeon).", "HSE06 single point in our DFT code, 4 runs (164 atoms): 457 to 624 s each on 16 vCPUs (AMD EPYC)."]}